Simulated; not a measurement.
{"formula": "Fr3TiCl6", "space_group": "C2/c", "property": "magnetic ground state among collinear orders", "method": {"name": "r²SCAN+U+rVV10 (U = 1.4 eV on Ti)", "program": "dft", "known_error": "On oxides and halides with a U in our tests, it told rightly whether a magnet has a net moment or is an antiferromagnet in 158 of 184, missed measured ordered moments by 0.3 μB on average, and gave an order to 10 of 11 that really have none."}, "notes": ["The moments are spins alone, and a site's is that within a sphere whose radius is about 0.4 of its atom's shortest bond.", "The values with spin–orbit coupling rest on a further run, with no atom moved and the spins started along c. All the others leave it out.", "The crystal's structure is within 0.1 Å of space group R-3c.", "Nearly all the compounds of Fr from which the hull is built are copies of like elements' compounds, so a missing competing phase is likelier than usual.", "This is the lowest state found from eight collinear starts.", "In our tests on five chlorides and bromides, the gap in r²SCAN with a U was up to 1.5 eV too narrow.", "A U can give moments to a compound with one d electron that really has none, as it does the metal SrVO₃, and VO₂, whose ions really pair.", "With a U, an order of the d orbitals can distort a crystal far more than it really does."], "caution": "Some of these results are doubtful; see the notes after them.", "structure": {"cell": {"a": 13.108, "b": 12.649, "c": 9.125, "beta": 92.39}, "sites": [["Fr", "4e", 0, 0.5942, 0.25], ["Fr", "8f", 0.1729, 0.0778, 0.5956], ["Ti", "4c", 0.25, 0.25, 0], ["Cl", "8f", 0.0857, 0.1666, 0.9357], ["Cl", "8f", 0.1576, 0.4061, 0.0798], ["Cl", "8f", 0.2435, 0.176, 0.2501]], "relaxed_in": "r²SCAN+U+rVV10 (U = 1.4 eV on Ti)", "starting_structure": "a guess, made by putting other elements into another crystal's structure, with its cell estimated from like compounds, by learned potentials and a fit to DFT's volumes"}, "values": {"magnetic_order": "ferromagnetic", "kind_of_order_is_decided_in_this_method": false, "net_moment_μB_per_formula_unit": 1.0, "magnetisation_T": 0.031, "site_moments_μB": {"Ti": 0.84}, "with_spin_orbit": {"sizes_of_spin_moments_μB": {"Ti": 0.84}, "net_spin_moment_μB_per_formula_unit": 1.0}, "without_it_on_the_same_k_points": {"sizes_of_spin_moments_μB": {"Ti": 0.84}, "net_spin_moment_μB_per_formula_unit": 1.0}}, "ground_state": {"method": "r²SCAN+U+rVV10", "program": "dft", "energy_above_hull_meV_per_atom": 25}, "notes_on_the_results": {"notes": ["The crystal's relaxation began in space group R-3c with 20 atoms in the primitive cell, and didn't keep that symmetry.", "The magnetic order is undecided, since the lowest states are too close to rank with confidence. One of them has opposed spins and no net moment, and the values are for another. The spins lie 7.8 Å or more apart and hardly couple, so they would be paramagnetic at all but the lowest temperatures.", "The electrons with a U may settle in several states, and this is the lowest that a search found in this cell. The orbitals with a U have less symmetry than the starting structure, and the atoms were free to follow. A run that starts from free atoms' orbitals, with high parallel spins, ends instead in a metal. That lies 45 meV per atom above the lowest state that a search of the orbitals finds, with both on a starting guess that a learned potential had relaxed and DFT hadn't."]}}